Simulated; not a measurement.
{"formula": "PbMnBr6", "space_group": "P-31m", "property": "Bader charges", "method": {"name": "r²SCAN+U+rVV10 (U = 1.7 eV on Mn), with Bader's analysis of the density", "program": "our DFT code", "known_error": "In our tests on over 100 crystals, our DFT code's and VASP's mean charges of an element differed by 0.01 e in the median, and by about 0.3 e at most, in perchlorates, where our DFT code's match a calculation with all the electrons."}, "notes": ["A Bader charge is not an oxidation state: in a salt it's usually smaller, and in an alloy it also counts how the atoms share the space.", "Our own script averages the atoms' charges, and gives any maximum of the density on a bond between two like atoms of a non-metal or metalloid to those atoms.", "The values leave out spin–orbit coupling.", "The remaining notes are on the crystal's structure and ground state.", "In our tests on five chlorides and bromides, the gap in r²SCAN with a U was up to 1.5 eV too narrow.", "r²SCAN+U+rVV10 can choose the wrong magnetic order, or give one to a crystal that really has none."], "structure": {"cell": {"a": 6.487, "c": 7.28}, "sites": [["Pb", "1a", 0, 0, 0], ["Mn", "1b", 0, 0, 0.5], ["Br", "6k", 0.3153, 0, 0.3038]], "relaxed_in": "r²SCAN+U+rVV10 (U = 1.7 eV on Mn)", "starting_structure": "a calculated one from the Alexandria database"}, "values": {"mean_charges_e": {"Pb": 1.19, "Mn": 1.43, "Br": -0.44}, "mean_basin_volumes_Å3": {"Pb": 27.3, "Mn": 9.9, "Br": 35.5}}, "ground_state": {"method": "r²SCAN+U+rVV10", "program": "our DFT code", "energy_above_hull_meV_per_atom": 167, "magnetic_order": "ferromagnetic"}, "notes_on_the_results": {"notes": ["The basins leave out 6% of the cell, where the density is under 0.001 electrons per bohr³.", "The remaining notes are on the crystal's structure and ground state.", "The crystal's relaxation began in space group C2/m with 8 atoms in the primitive cell, and ended within 0.03 Å of the higher symmetry of space group P-31m."]}, "run_times": {"this_property": ["Our DFT code, r²SCAN+U+rVV10 single point with Bader charges (8 atoms, 192 k-points, spin-polarised): 49 s on 16 vCPUs (Intel Xeon)."]}}